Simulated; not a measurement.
{"formula": "Ti2CuZn", "space_group": "P4/mmm", "property": "Bader charges", "method": {"name": "r²SCAN, with Bader's analysis of the density", "program": "our DFT code", "known_error": "In our tests on over 100 crystals, our DFT code's and VASP's mean charges of an element differed by 0.01 e in the median, and by about 0.3 e at most, in perchlorates, where our DFT code's match a calculation with all the electrons."}, "notes": ["A Bader charge is not an oxidation state: in a salt it's usually smaller, and in an alloy it also counts how the atoms share the space.", "Our own script averages the atoms' charges, and gives any maximum of the density on a bond between two like atoms of a non-metal or metalloid to those atoms.", "Electrons between the atoms, as in an electride, count as an atom's unless the density has a maximum there.", "The remaining notes are on the crystal's structure and ground state.", "r²SCAN can give a metal moments that are too large, or that the real one lacks, and can choose the wrong order."], "caution": "The crystal's structure or ground state is in some doubt; see the notes after the results.", "values": {"mean_charges_e": {"Ti": 1.17, "Cu": -1.28, "Zn": -1.07}, "mean_basin_volumes_Å3": {"Ti": 11.6, "Cu": 17.6, "Zn": 18.9}}, "structure": {"cell": {"a": 3.059, "c": 6.391}, "sites": [["Ti", "2g", 0, 0, 0.2362], ["Cu", "1c", 0.5, 0.5, 0], ["Zn", "1d", 0.5, 0.5, 0.5]], "relaxed_in": "r²SCAN", "starting_structure": "a calculated one from the Alexandria database"}, "ground_state": {"method": "r²SCAN", "program": "our DFT code", "energy_above_hull_meV_per_atom": 50, "magnetic_order": "antiferromagnetic", "kind_of_order_is_decided_in_this_method": false}, "notes_on_the_results": {"notes": ["The remaining notes are on the crystal's structure and ground state.", "Started from a learned potential's guess instead, DFT relaxes the crystal into another form, with space group P4/mmm and 14.80 Å³ per atom, which is 11 meV per atom lower, and which the energy above the hull doesn't count.", "The magnetic order is undecided, since the lowest states are too close to rank with confidence."]}, "run_times": {"this_property": ["Our DFT code, r²SCAN single point with Bader charges (8 atoms, 1,936 k-points, spin-polarised): 45 s on 16 vCPUs (Intel Xeon)."]}}